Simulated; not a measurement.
{"formula": "VFePt14", "space_group": "P4/mmm", "property": "relaxed structure and formation energy", "method": {"name": "r²SCAN", "program": "our DFT code", "known_error": "On magnetic metals in our tests, it missed measured formation enthalpies by 0.08 eV per atom and volumes by 2% on average. Its competing phases and elements may have used any of our builds. Put on one zero, their energies agreed within 0.13 meV per atom in nine of ten, but about one magnetic run in fifty ended in another state."}, "notes": ["A learned potential took the relaxation's first steps, and DFT finished it. No distortion of lower symmetry was looked for, except any that an order of spins or orbitals brings, so the crystal may be unstable against one.", "The values with spin–orbit coupling rest on a further run, with no atom moved and the spins started along c. All the others leave it out. In our tests on six compounds, our DFT code and VASP differed by 0.01 eV per atom on average in the coupling's effect on the formation energy.", "The hull is built from a list of measured and predicted phases of these elements, in the same method. Most of those were relaxed by a learned potential and then loosely by DFT, which in a few left the potential's cell as it was.", "In our tests the cohesive energies of 22 transition metals missed by 0.4 eV per atom on average, and a compound carries its elements' errors in proportion.", "The states at the Fermi level are averaged over about 0.1 eV.", "A label such as Pt1 counts that element's sites, in the structure's order.", "The formation energy is relative to bcc V, ferromagnetic bcc Fe and fcc Pt.", "Our list of phases has no other structure of this formula, so none was compared.", "r²SCAN puts the magnetic metals Cr, Fe and Co too low in energy beside many of their compounds, so one that has been made can seem unstable, most of all where that element is among its competing phases. In our tests, the formation energies of CoSb, Co₂P, Zr₂Co, HfCo₂, FeGe, FeSi and Cr₃Si lay about 0.1 to 0.2 eV per atom above measured ones, but those of Pt's alloys with Cr or Fe (CrPt₃, FePt, FePt₃ and Fe₃Pt) lay about as far below.", "r²SCAN can give a metal moments that are too large, or that the real one lacks, and can choose the wrong order."], "caution": "Some of these results are doubtful; see the notes after them.", "structure": {"cell": {"a": 5.515, "c": 7.88}, "sites": [["V", "1a", 0, 0, 0], ["Fe", "1c", 0.5, 0.5, 0], ["Pt", "1b", 0, 0, 0.5], ["Pt", "1d", 0.5, 0.5, 0.5], ["Pt", "2e", 0, 0.5, 0.5], ["Pt", "2f", 0, 0.5, 0], ["Pt", "8r", 0.249, 0.249, 0.2403]], "relaxed_in": "r²SCAN", "before_relaxation": {"source": "a calculated one from the Alexandria database", "space_group": "P4/mmm", "cell": {"a": 5.598, "c": 7.817}, "sites": [["V", "1a", 0, 0, 0], ["Fe", "1c", 0.5, 0.5, 0], ["Pt", "1b", 0, 0, 0.5], ["Pt", "1d", 0.5, 0.5, 0.5], ["Pt", "2e", 0, 0.5, 0.5], ["Pt", "2f", 0, 0.5, 0], ["Pt", "8r", 0.2489, 0.2489, 0.2402]]}}, "values": {"formation_energy_eV_per_atom": -0.228, "energy_above_hull_meV_per_atom": 25, "cohesive_energy_eV_per_atom": 5.78, "band_gap_eV": 0.0, "states_at_fermi_level_per_eV_per_atom": 1.06, "unenhanced_sommerfeld_coefficient_mJ_per_K2_per_mol_of_atoms": 2.49, "density_g_per_cm3": 19.66, "volume_Å3_per_atom": 14.98, "magnetic_order": "ferromagnetic", "kind_of_order_is_decided_in_this_method": false, "net_moment_μB_per_formula_unit": 6.38, "formation_energy_with_spin_orbit_eV_per_atom": -0.213, "band_gap_with_spin_orbit_eV": 0.0, "states_at_fermi_level_with_spin_orbit_per_eV_per_atom": 1.12, "dimensions_of_bonding": 3, "is_polar": false, "nearest_neighbours_Å": {"V–Pt": 2.71, "Fe–Pt": 2.72, "Pt–Pt": 2.72}, "neighbours": {"V": "12 Pt (8 at 2.71 and 4 at 2.76 Å) [cuboctahedron]", "Fe": "12 Pt (8 at 2.72 and 4 at 2.76 Å) [cuboctahedron]", "Pt1, Pt2 and Pt3": "12 Pt at 2.76 to 2.83 Å [cuboctahedron]", "Pt4": "8 Pt at 2.72 Å, 2 V at 2.76 Å and 2 Fe at 2.76 Å [cuboctahedron]", "Pt5": "1 V at 2.71 Å, 10 Pt at 2.72 to 2.83 Å and 1 Fe at 2.72 Å [cuboctahedron]"}, "shortest_distances_of_other_pairs_Å": {"V–Fe": 3.9}, "lowest_mixture_of_other_formulas": [{"formula": "VPt8", "space_group": "I4/mmm", "share_of_atoms": 0.562, "formation_energy_eV_per_atom": -0.294, "structure_is_from": "the Materials Project"}, {"formula": "FePt5", "space_group": "Cmmm", "share_of_atoms": 0.25, "formation_energy_eV_per_atom": -0.225, "structure_is_from": "OQMD"}, {"formula": "FePt8", "space_group": "I4/mmm", "share_of_atoms": 0.188, "formation_energy_eV_per_atom": -0.168, "structure_is_from": "Alexandria"}], "energy_above_that_mixture_meV_per_atom": 25}, "notes_on_the_results": {"notes": ["The magnetic order is undecided, since the lowest states are too close to rank with confidence."]}, "run_times": {"relaxation_and_ground_state": ["The learned potential PET-OMat, first guess at the structure, which DFT may not use (16 atoms): 13 s on 4 vCPUs (AMD EPYC).", "Our DFT code, r²SCAN single point (16 atoms, 36 k-points, spin-polarised): 5.8 min on 4 vCPUs (Intel Xeon).", "Our DFT code, r²SCAN relaxation, 6 runs (spin-polarised): from 21 s (16 atoms, 150 k-points, 4 steps) to 4.8 min (32 atoms, 432 k-points, 5 steps) on 16 vCPUs (Intel Xeon), summing to 11 min.", "Our DFT code, r²SCAN single point, 3 runs (16 atoms, light settings): from 25 s (245 k-points) to 75 s (192 k-points, spin-polarised) on 4 vCPUs (Intel Xeon), summing to 2.8 min.", "Our DFT code, r²SCAN single point, 13 runs (spin-polarised): from 18 s (16 atoms, 245 k-points, light settings) to 4.3 min (64 atoms, 64 k-points, light settings) on 16 vCPUs (Intel Xeon), summing to 16 min.", "Our DFT code, r²SCAN single point with band energies (16 atoms, 864 k-points, bands at 100 k-points, spin-polarised): 82 s on 16 vCPUs (Intel Xeon).", "Our DFT code, r²SCAN single point with density of states (16 atoms, 72 k-points, 576-point k-mesh for the density of states, spin-polarised): 29 s on 16 vCPUs (Intel Xeon).", "Our DFT code, r²SCAN+SOC single point with density of states (16 atoms, 72 k-points, 576-point k-mesh for the density of states): 1.8 min on 16 vCPUs (Intel Xeon).", "Together these used 8.7 vCPU-hours."]}}